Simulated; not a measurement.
{"formula": "Ca3Ru2Ga9", "space_group": "Immm", "property": "plasma frequency and Fermi velocity", "method": {"name": "r²SCAN", "program": "The DFT code and BoltzTraP2 26.3.1", "known_error": "In our tests on 28 metals, its plasma frequencies missed the measured ones by 13% in the median and were mostly too high, most of all in the magnets Fe and FeSn, at 1.7 and 2.6 times the measured."}, "notes": ["BoltzTraP2 interpolated the bands from 2547 irreducible k-points. The sums over the Fermi surface are at 300 K, without spin–orbit coupling. The plasma frequency is Drude's, unscreened. All electrons are taken to have one mean free path λ, which isn't calculated. Correlations that make electrons heavier are left out."], "structure": {"cell": {"a": 4.218, "b": 9.503, "c": 12.629}, "sites": [["Ca", "2a", 0, 0, 0], ["Ca", "4i", 0, 0, 0.2993], ["Ru", "4h", 0, 0.179, 0.5], ["Ga", "2d", 0.5, 0, 0.5], ["Ga", "8l", 0, 0.284, 0.128], ["Ga", "8l", 0, 0.3584, 0.3437]], "relaxed_in": "r²SCAN", "starting_structure": "a calculated one from the Alexandria database"}, "values": {"plasma_frequency_eV": 3.24, "rms_fermi_velocity_1e5_m_per_s": 3.73, "resistivity_times_mean_free_path_1e-16_ohm_m2": 19.0, "lowest_plasma_frequency_eV": 2.52, "highest_plasma_frequency_eV": 4.04, "resistivity_times_mean_free_path_along_best_axis_1e-16_ohm_m2": 13.6, "resistivity_times_mean_free_path_along_worst_axis_1e-16_ohm_m2": 28.2}, "ground_state": {"method": "r²SCAN", "program": "dft", "energy_above_hull_meV_per_atom": 72, "magnetic_order": "none"}, "notes_on_the_results": {"notes": ["The plasma frequency is 4.04 eV along a, 2.96 along b and 2.52 along c, with a root mean square of 3.24. On their own k-mesh, these sums have 0.52 states per eV and atom at the Fermi level.", "The resistivity times λ is 13.6 × 10⁻¹⁶ Ω m² along a, 20.5 along b and 28.2 along c, with a harmonic mean of 19.0."]}, "run_times": {"this_property": ["r²SCAN single point with band energies, 10 runs (14 atoms, 192 k-points): from 10 s (bands at 54 k-points) to 75 s (bands at 1,273 k-points) on 16 vCPUs, summing to 5.2 min.", "BoltzTraP2, band interpolation and Boltzmann transport, 5 runs (14 atoms): from 3 s (6 bands, 54 irreducible k-points) to 52 s (7 bands, 2,547 irreducible k-points) on 4 vCPUs (AMD EPYC), summing to 73 s.", "Together these used 89 vCPU-minutes."]}}